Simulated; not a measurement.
{"formula": "Sr2RhPt3Zn4", "space_group": "P-4m2", "property": "relaxed structure and formation energy", "method": {"name": "r²SCAN", "program": "our DFT code", "known_error": "On alloys and other crystals with few anions or none in our tests, it missed measured formation enthalpies by 0.05 eV per atom and volumes by 1.5% on average. Its competing phases and elements may have used any of our builds. Put on one zero, their energies agreed within 0.13 meV per atom in nine of ten, but about one magnetic run in fifty ended in another state."}, "notes": ["A learned potential took the relaxation's first steps, and DFT finished it. No distortion of lower symmetry was looked for, except any that an order of spins or orbitals brings, so the crystal may be unstable against one.", "The values with spin–orbit coupling rest on a further run, with no atom moved. All the others leave it out. In our tests on six compounds, our DFT code and VASP differed by 0.01 eV per atom on average in the coupling's effect on the formation energy.", "The hull is built from a list of measured and predicted phases of these elements, in the same method. Most of those were relaxed by a learned potential and then loosely by DFT, which in a few left the potential's cell as it was.", "In our tests the cohesive energies of 22 transition metals missed by 0.4 eV per atom on average, and a compound carries its elements' errors in proportion.", "The states at the Fermi level are averaged over about 0.1 eV.", "A label such as Pt1 counts that element's sites, in the structure's order.", "The formation energy is relative to fcc Sr (ferromagnetic in r²SCAN, unlike the real metal; the moments lower that metal by about 8 meV per Sr atom), fcc Rh, fcc Pt and hcp Zn.", "Our list of phases has no other structure of this formula, so none was compared."], "structure": {"cell": {"a": 4.304, "c": 10.404}, "sites": [["Sr", "2g", 0, 0.5, 0.2402], ["Rh", "1a", 0, 0, 0], ["Pt", "1b", 0.5, 0.5, 0], ["Pt", "2g", 0, 0.5, 0.631], ["Zn", "1c", 0.5, 0.5, 0.5], ["Zn", "1d", 0, 0, 0.5], ["Zn", "2g", 0, 0.5, 0.8737]], "relaxed_in": "r²SCAN", "before_relaxation": {"source": "a calculated one from the Alexandria database", "space_group": "P-4m2", "cell": {"a": 4.313, "c": 10.672}, "sites": [["Sr", "2g", 0, 0.5, 0.2391], ["Rh", "1a", 0, 0, 0], ["Pt", "1b", 0.5, 0.5, 0], ["Pt", "2g", 0, 0.5, 0.6336], ["Zn", "1c", 0.5, 0.5, 0.5], ["Zn", "1d", 0, 0, 0.5], ["Zn", "2g", 0, 0.5, 0.8725]]}}, "values": {"formation_energy_eV_per_atom": -0.688, "energy_above_hull_meV_per_atom": 22, "cohesive_energy_eV_per_atom": 3.88, "band_gap_eV": 0.0, "states_at_fermi_level_per_eV_per_atom": 0.29, "unenhanced_sommerfeld_coefficient_mJ_per_K2_per_mol_of_atoms": 0.69, "density_g_per_cm3": 9.69, "volume_Å3_per_atom": 19.27, "magnetic_order": "none", "formation_energy_with_spin_orbit_eV_per_atom": -0.66, "band_gap_with_spin_orbit_eV": 0.0, "states_at_fermi_level_with_spin_orbit_per_eV_per_atom": 0.31, "dimensions_of_bonding": 3, "is_polar": false, "nearest_neighbours_Å": {"Pt–Zn": 2.52, "Rh–Zn": 2.52, "Sr–Zn": 3.27}, "neighbours": {"Sr": "8 Zn (4 at 3.27 and 4 at 3.46 Å), 2 Rh at 3.30 Å and 6 Pt (2 at 3.30 and 4 at 3.33 Å)", "Rh": "4 Zn at 2.52 Å, 4 Pt at 3.04 Å and 4 Sr at 3.30 Å [distorted cuboctahedron]", "Pt1": "4 Zn at 2.52 Å, 4 Rh at 3.04 Å and 4 Sr at 3.30 Å [distorted cuboctahedron]", "Pt2": "5 Zn (1 at 2.53 and 4 at 2.55 Å) and 4 Sr at 3.33 Å", "Zn1 and Zn2": "4 Pt at 2.55 Å, 4 Zn at 3.04 Å and 4 Sr at 3.46 Å [distorted cuboctahedron]", "Zn3": "2 Rh at 2.52 Å, 3 Pt (2 at 2.52 and 1 at 2.53 Å) and 4 Sr at 3.27 Å"}, "lowest_mixture_of_other_formulas": [{"formula": "SrPtZn", "space_group": "P6_3/mmc", "share_of_atoms": 0.45, "formation_energy_eV_per_atom": -0.778, "structure_is_from": "Alexandria"}, {"formula": "SrPt3Zn2", "space_group": "P6/mmm", "share_of_atoms": 0.3, "formation_energy_eV_per_atom": -0.828, "structure_is_from": "Alexandria"}, {"formula": "Rh3Zn4", "space_group": "R-3", "share_of_atoms": 0.175, "formation_energy_eV_per_atom": -0.451, "structure_is_from": "Alexandria"}, {"formula": "RhZn2", "space_group": "Cmcm", "share_of_atoms": 0.075, "formation_energy_eV_per_atom": -0.428, "structure_is_from": "Alexandria"}], "energy_above_that_mixture_meV_per_atom": 22}, "notes_on_the_results": {"notes": ["No lower state came from starting with parallel or opposed spins."]}, "run_times": {"relaxation_and_ground_state": ["The learned potential PET-MAD, first guess at the structure, which DFT may not use (10 atoms): 15 s on 4 vCPUs (AMD EPYC).", "Our DFT code, r²SCAN single point, 9 runs (10 atoms): from 9 s (192 k-points, light settings) to 20 s (192 k-points, spin-polarised, light settings) on 4 vCPUs (AMD EPYC), summing to 2.2 min.", "Our DFT code, r²SCAN single point, 3 runs (20 atoms, spin-polarised, light settings): from 12 s (98 k-points) to 25 s (128 k-points) on 16 vCPUs (AMD EPYC), summing to 53 s.", "Our DFT code, r²SCAN relaxation (10 atoms, 196 k-points, 7 steps): 36 s on 4 vCPUs (AMD EPYC).", "Our DFT code, r²SCAN relaxation (10 atoms, 432 k-points, 5 steps): 19 s on 16 vCPUs (AMD EPYC).", "Our DFT code, r²SCAN single point with band energies (10 atoms, 256 k-points, bands at 115 k-points): 18 s on 16 vCPUs (AMD EPYC).", "Our DFT code, r²SCAN single point with density of states (10 atoms, 147 k-points, 1,176-point k-mesh for the density of states): 12 s on 16 vCPUs (AMD EPYC).", "Our DFT code, r²SCAN+SOC single point with density of states (10 atoms, 147 k-points, 1,176-point k-mesh for the density of states): 47 s on 16 vCPUs (AMD EPYC).", "Together these used 52 vCPU-minutes."]}}